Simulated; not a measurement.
{"formula": "La3AgSiS7", "space_group": "P6_3", "property": "surface energy and band edges", "of": {"face": "(0 0 0 1)", "terminations": ["S (out of 4 S), with La3S3 at 1.36 Å beneath it as cut", "Si, with 3 S (out of 4 S) at 0.82 Å and Ag at 2.18 Å beneath it as cut"]}, "method": {"name": "r²SCAN on a slab", "program": "dft"}, "notes": ["The cut isn't flat, but goes round some atoms.", "The cut breaks 9.4 La–S (2.97 to 3.11 Å), 2.1 Si–S (2.10 Å) and 1.0 Ag–Ag (2.91 Å) bonds per nm², for the two new faces together.", "The Ag–Ag pairs were taken for bonds by their distances alone. Here those atoms are at most weakly bonded to each other, so those pairs are better read as contacts.", "The slab's two sides differ, so its energy and stress are their means, and any pair of numbers is in the order of the terminations.", "The slab is bare and stoichiometric. A learned potential (PET-OMat) chose its cut.", "The remaining notes are on the crystal's structure and ground state.", "r²SCAN puts Cu's and Ag's filled d levels too high, so such a compound's gap is typically 0.6 to 1.1 eV too narrow, and can close."], "caution": "Some of these results are doubtful; see the notes after them.", "values": {"mean_surface_energy_J_per_m2": null, "ionisation_energy_eV": null, "electron_affinity_eV": null}, "structure": {"cell": {"a": 10.497, "c": 5.817}, "sites": [["Ag", "2a", 0, 0, 0], ["La", "6c", 0.121, 0.3596, 0.0363], ["Si", "2b", "1/3", "2/3", 0.6251], ["S", "2b", "1/3", "2/3", 0.2638], ["S", "6c", 0.0868, 0.2637, 0.5243], ["S", "6c", 0.1194, 0.5935, 0.7659]], "relaxed_in": "r²SCAN", "starting_structure": "a measured one from the Crystallography Open Database", "slab": {"atoms": 72, "thickness_A": 17.5, "surface_cell": {"a": 10.5, "b": 10.5, "gamma": 120.0}}}, "ground_state": {"method": "r²SCAN", "program": "dft", "energy_above_hull_meV_per_atom": 0, "magnetic_order": "none"}, "notes_on_the_results": {"notes": ["As cut, the slab has an electric field inside, from a polar cut or from charge that passes between its sides, and it wasn't relaxed. Another termination of this face needn't have one. Such a field tilts a slab's levels, and makes its energy depend on its thickness. So its figures are unreliable, and none is given as a value."], "on_the_method": {"known_error": "None applies, since it gives no value."}}, "run_times": {"this_property": ["The learned potential PET-OMat, first guess at the structure, which DFT may not use (24 atoms): 8 s on 4 vCPUs (Intel Xeon).", "The learned potential PET-OMat, screening and relaxations of candidate slabs, 4 runs (at most 128 atoms): from 48 s (1 face) to 4.6 min (13 faces) on 16 vCPUs, summing to 8.3 min.", "r²SCAN relaxation in a fixed cell, 10 runs (cell with vacuum): from 36 s (48 atoms, 3 k-points, 6 steps) to 4.6 min (120 atoms, 4 k-points, 9 steps) on 16 vCPUs (AMD EPYC), summing to 15 min.", "r²SCAN single point, 24 runs: from 16 s (48 atoms, 3 k-points, cell with vacuum) to 12 min (120 atoms, 30 k-points, cell with vacuum) on 16 vCPUs (AMD EPYC), summing to 34 min.", "r²SCAN single point, 4 runs (24 atoms): from 16 s (20 k-points) to 49 s (40 k-points) on 4 vCPUs (AMD EPYC), summing to 2.2 min.", "r²SCAN single point with band energies, 5 runs (cell with vacuum): from 2.3 min (72 atoms, 8 k-points, bands at 13 k-points) to 9.2 min (120 atoms, 4 k-points, bands at 14 k-points) on 16 vCPUs (AMD EPYC), summing to 19 min.", "r²SCAN single point with band energies, 2 runs (24 atoms, bands at 1 k-point): 15 s (16 k-points) and 23 s (36 k-points) on 4 vCPUs (AMD EPYC).", "HSE06 single point with band energies (24 atoms, 36 k-points, bands at 2 k-points): 53 s on 32 vCPUs (Intel Xeon).", "HSE06 single point, 5 runs (cell with vacuum): from 12 min (48 atoms, 3 k-points) to 49 min (72 atoms, 2 k-points) on 16 vCPUs (AMD EPYC), summing to 2.7 h.", "Together these used 65 vCPU-hours.", "These runs were for 8 cuts of its faces together."]}}